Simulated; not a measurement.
{"formula": "Zr3Ru2Cu", "space_group": "P4/mmm", "property": "orbital make-up of the electronic states", "method": {"name": "r²SCAN, with Löwdin's projections of the states", "program": "our DFT code", "known_error": "In our tests on 61 crystals, our DFT code and VASP agreed within 0.05 eV on a centre and 1 point on a share nine times in ten, but another choice of orbitals often changes a share by 10 to 60% of itself, and typically moves a centre by 0.1 eV, or by 0.3 for an early metal's d and 0.7 for a metal's p."}, "notes": ["Our DFT code projects the states on free atoms' orbitals, made orthogonal by Löwdin's method, and our own script averages over energy, so counts and shares are approximate.", "A shell's centre is the mean energy of the middle 80% of its filled states, over all its element's atoms, and its marks are the means around their 10% and 90% points. Its count includes its share of the bonds, so a formally empty shell has one too.", "Energies are from the Fermi level, and states are counted down to −12 eV, or −17 for Zr 4d. A shell may have gaps between its marks, so its centre is a mean and needn't be a level. Weight in a distant band can pull a mark far out, and the centre too.", "Densities of states are of both spins, and are converged to about 5%, except beside narrow peaks and in dips. Those at the Fermi level are averaged over about 0.1 eV, so beside a steep edge they take in its tail.", "The rest of the states lies in shells that aren't named, such as most elements' outer s, or in no orbital, as between the atoms. Most metals' empty p shells aren't projected on, so their neighbours' counts and shares take in part of that weight."], "values": {"filled_shells": {"Zr 4d": {"electrons_per_atom": 3.0, "centre_eV": -2.57, "lower_mark_eV": -4.4, "upper_mark_eV": -0.4}, "Ru 4d": {"electrons_per_atom": 7.4, "centre_eV": -2.72, "lower_mark_eV": -4.1, "upper_mark_eV": -1.5}, "Cu 3d": {"electrons_per_atom": 9.6, "centre_eV": -3.34, "lower_mark_eV": -4.0, "upper_mark_eV": -2.4}}, "states_at_the_fermi_level_per_eV_per_atom": 0.55, "mean_states_per_eV_per_atom_in_ranges_from_the_fermi_level": {"−1.5 to 0 eV": 0.57, "−0.3 to 0 eV": 0.6, "0 to 0.3 eV": 0.51, "0 to 1.5 eV": 0.88}, "shares_at_the_fermi_level_percent": {"Zr 4d": 59, "Ru 4d": 15, "Cu 3d": 6, "the rest": 20}, "states_at_the_fermi_level_per_eV_per_atom_of_its_element": {"Zr 4d": 0.65, "Ru 4d": 0.25, "Cu 3d": 0.19}}, "structure": {"cell": {"a": 3.244, "c": 9.87}, "sites": [["Zr", "1a", 0, 0, 0], ["Zr", "2g", 0, 0, 0.3319], ["Ru", "2h", 0.5, 0.5, 0.1668], ["Cu", "1d", 0.5, 0.5, 0.5]], "relaxed_in": "r²SCAN", "starting_structure": "a calculated one from the Alexandria database"}, "ground_state": {"method": "r²SCAN", "program": "our DFT code", "energy_above_hull_meV_per_atom": 26, "magnetic_order": "none"}, "notes_on_the_results": {"notes": ["Within 1.5 eV of the Fermi level the density of states, per eV and atom and averaged over about 0.1 eV, is highest (1.42) at +1.35 eV. Within 1.5 eV of the Fermi level it is lowest (0.35) at −1.05 eV."]}, "run_times": {"this_property": ["Our DFT code, r²SCAN single point with density of states (6 atoms, 484 k-points, 2,800-point k-mesh for the density of states): 26 s on 4 vCPUs (AMD EPYC)."]}}